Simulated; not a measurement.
{"material": "amorphous Si₁O₀.₈N₀.₈ on In₂AsP", "family": "amorphous insulators on silicon, germanium and other cubic channels", "design": {"channel": "In2AsP", "host": "Si", "guest": null, "share": 0.2, "nitrogen": 0.5}, "what": "one periodic stack of amorphous Si₁O₀.₈N₀.₈ and In₂AsP(001), with two interfaces", "formula": "In48As20N60O60P20Si69", "method": "A stack is periodic, with two abrupt interfaces on In₂AsP(001), and has no native oxide, interlayer, hydrogen or fixed charge. Both of the channel's faces end in In. The insulator has just enough extra anions to take the electrons of the faces' cut bonds. The channel is an unstrained, ordered cell of eight atoms, and not a random alloy. The insulator was melted and quenched between the faces by the learned potential PET-MAD, with every mass set to 25 u, under restraints that keep the channel whole, its back bonds free of anions, the anions apart and the film unpolarised. Then r²SCAN relaxed it for up to about eight steps at one k-point, with the channel's inner planes held, and lined up the two sides by the potentials at their atoms. The insulator's edges are medians over 5 cells of the glass alone, which PET-MAD quenched and r²SCAN relaxed. They are from PBE0 with 1/ε∞ of exact exchange, in one snapshot of PET-MAD's zero-point and 300 K vibrations. The channel's edges are HSE06's at r²SCAN's lattice, with the valence edge raised as spin–orbit coupling raises r²SCAN's. The code is our DFT code, but for the channel's lattice and spin–orbit shift and the glass's ε∞, which are VASP's.", "check_against_measurements": {"summary": "This method failed its check, against internal photoemission from one group on 12 channels and photoemission from seven groups on silicon. Between channels, a change in the insulator's conduction edge over the channel's valence edge was 0.68 eV off (root mean square), where 0.5 was allowed and predicting no change gives 0.70. A change of insulator was 0.69 eV off for electrons, against 0.64, and 0.87 for holes, against 0.92. Without silica, both were about twice as far off as predicting no change. Against internal photoemission, the conduction edges of insulators other than silica lay 0.5 eV too low on silicon, on average, and 0.5 eV too high on germanium. Barriers for holes were 0.7 eV too high on average, and Al₂O₃'s and HfO₂'s on silicon 0.9 to 2.3 eV too high. Nine of the alloy channels weren't compared, SiGe among them. The channel's gap, which the barrier for electrons subtracts, is unchecked, as are the density, the permittivity and the bonds.", "properties": {}}, "caveats": ["The potential feels no long-range field, and it sets where the ions near the interface end up, and so the interface's dipole. Melting eight pairs again in r²SCAN moved their mean barriers by up to 0.7 eV, and the standard errors leave that out.", "A stack has a gap if r²SCAN gives it over 0.3 eV at its one k-point. The others are averaged in, and the mean is unsound if they are the majority.", "By our own rule, a cell is partly crystallised if its cations' strongest Bragg peak is over half a perfect crystal's. Glassy ones have 0.15 to 0.4 of it, and some lie between.", "The hybrid's gaps of these glasses can miss those of real films by about 2 eV either way. Silica's is 9.9 eV against a measured 8.9 (Afanas'ev and Stesmans, 2000)."], "this_stack": {"electron_barrier_ev": 3.712, "hole_barrier_ev": 1.972, "r2scan_gap_at_one_k_point_ev": 0.79}, "mean_of_all_stacks": {"electron_barrier_ev": 3.92, "hole_barrier_ev": 1.765, "percent_with_a_gap": 50.0}, "partly_crystallised": false, "strongest_bragg_peak_of_the_cations": 0.176, "mean_atom_of_the_channel_faces": {"bonds_to_insulator_anions": 2.188, "bonds_to_insulator_cations": 0.375, "bonds_along_the_face": 0.0, "share_with_under_four_bonds": 0.0}, "largest_force_left_ev_angstrom": 0.048, "quench_ps": 13.8, "structure_from_learned_potential": {"lattice_angstrom": [[12.012, 0.0, 0.0], [0.0, 12.012, 0.0], [0.0, 0.0, 33.719]], "sites_fractional": [["In", 0.0214, 0.0016, 0.4197], ["In", 0.2387, 0.2688, 0.4337], ["In", 0.9744, 0.4647, 0.466], ["In", 0.2687, 0.6545, 0.4712], ["In", 0.5371, 0.029, 0.4496], ["In", 0.7613, 0.2493, 0.4167], ["In", 0.5457, 0.4863, 0.4697], ["In", 0.727, 0.7251, 0.4376], ["P", 0.1056, 0.3977, 0.402], ["As", 0.3876, 0.1318, 0.402], ["P", 0.1497, 0.8529, 0.4007], ["As", 0.3905, 0.6007, 0.4093], ["P", 0.6177, 0.3894, 0.3994], ["As", 0.885, 0.1193, 0.38], ["P", 0.6205, 0.8786, 0.4032], ["As", 0.8888, 0.6123, 0.4068], ["In", 0.0197, 0.2663, 0.3515], ["In", 0.2502, 0.9977, 0.3578], ["In", 0.0109, 0.7497, 0.3578], ["In", 0.25, 0.5104, 0.3582], ["In", 0.5067, 0.2557, 0.3553], ["In", 0.734, 0.9876, 0.3523], ["In", 0.4913, 0.744, 0.3593], ["In", 0.7505, 0.5061, 0.3567], ["P", 0.125, 0.125, 0.3117], ["As", 0.375, 0.375, 0.3117], ["P", 0.125, 0.625, 0.3117], ["As", 0.375, 0.875, 0.3117], ["P", 0.625, 0.125, 0.3117], ["As", 0.875, 0.375, 0.3117], ["P", 0.625, 0.625, 0.3117], ["As", 0.875, 0.875, 0.3117], ["In", 0.004, 0.0, 0.2672], ["In", 0.246, 0.25, 0.2672], ["In", 0.004, 0.5, 0.2672], ["In", 0.246, 0.75, 0.2672], ["In", 0.504, 0.0, 0.2672], ["In", 0.746, 0.25, 0.2672], ["In", 0.504, 0.5, 0.2672], ["In", 0.746, 0.75, 0.2672], ["P", 0.125, 0.375, 0.2226], ["As", 0.375, 0.125, 0.2226], ["P", 0.125, 0.875, 0.2226], ["As", 0.375, 0.625, 0.2226], ["P", 0.625, 0.375, 0.2226], ["As", 0.875, 0.125, 0.2226], ["P", 0.625, 0.875, 0.2226], ["As", 0.875, 0.625, 0.2226], ["In", 0.004, 0.25, 0.1781], ["In", 0.246, 0.0, 0.1781], ["In", 0.004, 0.75, 0.1781], ["In", 0.246, 0.5, 0.1781], ["In", 0.504, 0.25, 0.1781], ["In", 0.746, 0.0, 0.1781], ["In", 0.504, 0.75, 0.1781], ["In", 0.746, 0.5, 0.1781], ["P", 0.125, 0.125, 0.1336], ["As", 0.375, 0.375, 0.1336], ["P", 0.125, 0.625, 0.1336], ["As", 0.375, 0.875, 0.1336], ["P", 0.625, 0.125, 0.1336], ["As", 0.875, 0.375, 0.1336], ["P", 0.625, 0.625, 0.1336], ["As", 0.875, 0.875, 0.1336], ["In", 0.0075, 0.001, 0.0882], ["In", 0.2474, 0.2455, 0.0906], ["In", 0.0075, 0.4998, 0.0893], ["In", 0.245, 0.7564, 0.0885], ["In", 0.506, 0.9941, 0.0884], ["In", 0.7513, 0.2457, 0.0934], ["In", 0.5037, 0.5076, 0.0893], ["In", 0.7422, 0.7497, 0.0889], ["P", 0.1355, 0.3761, 0.046], ["As", 0.3651, 0.1123, 0.0439], ["P", 0.1311, 0.8815, 0.041], ["As", 0.3887, 0.6475, 0.0457], ["P", 0.6444, 0.3819, 0.0527], ["As", 0.8781, 0.1354, 0.0474], ["P", 0.6211, 0.8695, 0.0418], ["As", 0.8854, 0.6359, 0.0449], ["In", 0.0079, 0.2594, 0.0028], ["In", 0.2199, 0.024, 0.9914], ["In", 0.9839, 0.7813, 0.998], ["In", 0.2762, 0.4973, 0.0096], ["In", 0.4954, 0.2681, 0.0214], ["In", 0.7577, 0.9947, 0.0061], ["In", 0.4981, 0.7623, 0.9879], ["In", 0.7844, 0.4789, 0.0076], ["O", 0.552, 0.9994, 0.7388], ["Si", 0.0899, 0.751, 0.685], ["Si", 0.5678, 0.9398, 0.8991], ["O", 0.7882, 0.2559, 0.7938], ["Si", 0.9386, 0.3455, 0.5634], ["O", 0.8782, 0.1464, 0.7292], ["N", 0.4035, 0.1516, 0.6213], ["O", 0.2142, 0.757, 0.8937], ["O", 0.877, 0.9538, 0.8456], ["O", 0.2201, 0.7662, 0.5132], ["O", 0.9351, 0.5727, 0.8182], ["Si", 0.9214, 0.0157, 0.8], ["N", 0.318, 0.7695, 0.9557], ["O", 0.6146, 0.7543, 0.7644], ["Si", 0.7496, 0.0284, 0.841], ["O", 0.3936, 0.5484, 0.5007], ["Si", 0.578, 0.1173, 0.7084], ["Si", 0.1972, 0.684, 0.9426], ["O", 0.3391, 0.356, 0.923], ["O", 0.9234, 0.0012, 0.4688], ["O", 0.1305, 0.8646, 0.5765], ["Si", 0.7721, 0.1651, 0.7607], ["N", 0.1022, 0.0327, 0.5212], ["Si", 0.968, 0.435, 0.6451], ["Si", 0.9806, 0.9662, 0.509], ["Si", 0.2465, 0.3306, 0.5376], ["O", 0.0592, 0.1025, 0.9747], ["N", 0.4471, 0.1466, 0.5484], ["Si", 0.8158, 0.614, 0.7982], ["O", 0.7493, 0.1845, 0.5368], ["Si", 0.2975, 0.3961, 0.7685], ["N", 0.9957, 0.768, 0.8678], ["Si", 0.6637, 0.9266, 0.7085], ["Si", 0.4281, 0.0138, 0.7641], ["O", 0.8812, 0.0929, 0.9306], ["Si", 0.3671, 0.5004, 0.5467], ["O", 0.8033, 0.1413, 0.8606], ["N", 0.2099, 0.2392, 0.5759], ["N", 0.084, 0.4283, 0.6733], ["N", 0.8708, 0.7601, 0.5878], ["Si", 0.3318, 0.9629, 0.8453], ["Si", 0.3523, 0.786, 0.9073], ["Si", 0.386, 0.0599, 0.9074], ["Si", 0.9437, 0.4707, 0.8498], ["Si", 0.3531, 0.1927, 0.82], ["Si", 0.2933, 0.8201, 0.7332], ["O", 0.5834, 0.8494, 0.6818], ["N", 0.2745, 0.3034, 0.813], ["O", 0.2523, 0.497, 0.7988], ["O", 0.4238, 0.6874, 0.8877], ["Si", 0.5223, 0.6763, 0.7424], ["N", 0.0744, 0.6503, 0.5644], ["Si", 0.5542, 0.6143, 0.5914], ["O", 0.4941, 0.5265, 0.8425], ["O", 0.5759, 0.6419, 0.6999], ["Si", 0.2144, 0.9809, 0.7015], ["Si", 0.6184, 0.7264, 0.6653], ["Si", 0.5058, 0.2868, 0.5419], ["N", 0.6544, 0.6199, 0.4783], ["N", 0.7738, 0.8762, 0.7291], ["O", 0.5048, 0.5648, 0.7684], ["O", 0.667, 0.1492, 0.4635], ["Si", 0.1101, 0.7734, 0.5401], ["N", 0.9649, 0.2035, 0.554], ["N", 0.9404, 0.5329, 0.8985], ["N", 0.2041, 0.4157, 0.7324], ["Si", 0.8884, 0.4274, 0.9311], ["O", 0.6548, 0.648, 0.9665], ["O", 0.4209, 0.3534, 0.754], ["Si", 0.6022, 0.1629, 0.9452], ["Si", 0.7542, 0.7649, 0.757], ["N", 0.0553, 0.7107, 0.9441], ["Si", 0.8697, 0.5138, 0.7267], ["O", 0.8377, 0.3936, 0.8405], ["Si", 0.6504, 0.5369, 0.9336], ["O", 0.8037, 0.9295, 0.6347], ["O", 0.4557, 0.1535, 0.6956], ["N", 0.5933, 0.3313, 0.5064], ["N", 0.9151, 0.5367, 0.6107], ["N", 0.7087, 0.5322, 0.8104], ["N", 0.0043, 0.3285, 0.6101], ["O", 0.6663, 0.5371, 0.6056], ["Si", 0.972, 0.0115, 0.9513], ["Si", 0.0731, 0.2093, 0.5905], ["Si", 0.1768, 0.1203, 0.4906], ["N", 0.8114, 0.6348, 0.7465], ["Si", 0.0151, 0.1283, 0.7379], ["O", 0.1932, 0.8154, 0.7675], ["Si", 0.7217, 0.038, 0.6325], ["Si", 0.5215, 0.1343, 0.5953], ["Si", 0.1583, 0.0528, 0.8971], ["O", 0.8079, 0.3134, 0.4737], ["Si", 0.1655, 0.3229, 0.6945], ["O", 0.129, 0.1218, 0.4456], ["N", 0.7549, 0.454, 0.9455], ["N", 0.7831, 0.0459, 0.7909], ["N", 0.4371, 0.5517, 0.5832], ["O", 0.8296, 0.7296, 0.9233], ["O", 0.64, 0.1177, 0.9878], ["Si", 0.2321, 0.4384, 0.9188], ["N", 0.9917, 0.7443, 0.6466], ["N", 0.0641, 0.3844, 0.8467], ["N", 0.6034, 0.8402, 0.933], ["N", 0.4063, 0.9122, 0.8877], ["O", 0.0977, 0.1668, 0.8812], ["N", 0.2653, 0.071, 0.9316], ["N", 0.9917, 0.8937, 0.7931], ["Si", 0.3197, 0.1497, 0.5813], ["N", 0.8078, 0.7552, 0.8079], ["N", 0.2042, 0.2601, 0.4968], ["N", 0.8981, 0.9216, 0.9785], ["O", 0.0048, 0.1166, 0.7876], ["Si", 0.976, 0.6652, 0.6011], ["O", 0.0014, 0.5312, 0.7388], ["O", 0.399, 0.7382, 0.7385], ["N", 0.2749, 0.2827, 0.6711], ["Si", 0.859, 0.1102, 0.5611], ["O", 0.0131, 0.789, 0.7227], ["O", 0.7884, 0.5774, 0.5433], ["Si", 0.8274, 0.1903, 0.9037], ["O", 0.1277, 0.3514, 0.923], ["N", 0.5192, 0.0642, 0.9222], ["O", 0.6022, 0.0318, 0.6069], ["N", 0.5856, 0.26, 0.5864], ["N", 0.2277, 0.5484, 0.9496], ["O", 0.083, 0.228, 0.7176], ["N", 0.5184, 0.4911, 0.9243], ["O", 0.8702, 0.4623, 0.681], ["O", 0.6019, 0.688, 0.5541], ["N", 0.6355, 0.2053, 0.741], ["Si", 0.5134, 0.5856, 0.8843], ["O", 0.7673, 0.7834, 0.5156], ["O", 0.2558, 0.0643, 0.6684], ["N", 0.2092, 0.8387, 0.6901], ["N", 0.6437, 0.9652, 0.8602], ["Si", 0.6915, 0.731, 0.9255], ["Si", 0.755, 0.3884, 0.7994], ["Si", 0.724, 0.255, 0.5825], ["Si", 0.5738, 0.5033, 0.804], ["Si", 0.1548, 0.9935, 0.5672], ["O", 0.2445, 0.4822, 0.8736], ["Si", 0.868, 0.8308, 0.5444], ["O", 0.3989, 0.9395, 0.8048], ["O", 0.3021, 0.0629, 0.4876], ["N", 0.2947, 0.0169, 0.5646], ["N", 0.0907, 0.0046, 0.7279], ["Si", 0.8518, 0.8003, 0.6362], ["N", 0.9186, 0.3011, 0.9066], ["N", 0.6744, 0.0513, 0.6809], ["Si", 0.0527, 0.2946, 0.8878], ["N", 0.9938, 0.4355, 0.5296], ["N", 0.3873, 0.3561, 0.5421], ["O", 0.0942, 0.075, 0.6014], ["O", 0.7051, 0.2156, 0.9211], ["N", 0.1926, 0.951, 0.8589], ["O", 0.4854, 0.9625, 0.5038], ["Si", 0.7864, 0.5122, 0.5859], ["N", 0.877, 0.9785, 0.5467], ["Si", 0.1122, 0.5127, 0.7128], ["N", 0.4184, 0.4083, 0.9965], ["Si", 0.6987, 0.6638, 0.5228], ["Si", 0.5298, 0.2749, 0.7682], ["N", 0.0663, 0.9561, 0.9168], ["O", 0.1523, 0.6332, 0.6957], ["O", 0.5467, 0.7067, 0.6267], ["N", 0.7996, 0.3706, 0.5762], ["O", 0.5204, 0.2692, 0.9519], ["Si", 0.9168, 0.8212, 0.8285], ["N", 0.3289, 0.9625, 0.7337], ["N", 0.7896, 0.1418, 0.6061], ["N", 0.6005, 0.3624, 0.7983], ["Si", 0.0733, 0.8743, 0.753], ["Si", 0.4486, 0.3875, 0.949], ["N", 0.9912, 0.824, 0.5174], ["Si", 0.1066, 0.8512, 0.884], ["N", 0.3524, 0.1047, 0.8584], ["O", 0.8178, 0.4206, 0.756], ["Si", 0.385, 0.0296, 0.5234], ["Si", 0.201, 0.4192, 0.8342], ["N", 0.4401, 0.1528, 0.7832], ["N", 0.6479, 0.6293, 0.8933], ["O", 0.7539, 0.7272, 0.6577], ["Si", 0.9528, 0.6785, 0.9083], ["N", 0.2212, 0.4698, 0.547], ["Si", 0.3442, 0.1698, 0.6664], ["Si", 0.0994, 0.5323, 0.5348], ["O", 0.9394, 0.4067, 0.9766], ["O", 0.111, 0.5737, 0.4875], ["Si", 0.7036, 0.2497, 0.4942]]}, "structure_after_r2scan": {"lattice_angstrom": [[12.012, 0.0, 0.0], [0.0, 12.012, 0.0], [0.0, 0.0, 33.719]], "sites_fractional": [["In", 0.013, 0.9926, 0.4185], ["In", 0.2299, 0.2594, 0.4351], ["In", 0.9632, 0.4544, 0.4658], ["In", 0.2572, 0.639, 0.472], ["In", 0.5257, 0.0177, 0.4493], ["In", 0.7539, 0.2415, 0.4165], ["In", 0.5342, 0.4732, 0.4693], ["In", 0.7228, 0.7211, 0.4411], ["P", 0.1024, 0.393, 0.4026], ["As", 0.3815, 0.128, 0.4025], ["P", 0.1482, 0.8482, 0.4009], ["As", 0.3845, 0.5963, 0.4099], ["P", 0.613, 0.3848, 0.399], ["As", 0.8811, 0.1163, 0.3792], ["P", 0.617, 0.8715, 0.4034], ["As", 0.8842, 0.6101, 0.4086], ["In", 0.0176, 0.2635, 0.352], ["In", 0.2461, 0.9947, 0.3582], ["In", 0.0084, 0.7463, 0.3584], ["In", 0.2466, 0.5066, 0.3586], ["In", 0.5021, 0.2507, 0.3555], ["In", 0.7294, 0.9832, 0.3528], ["In", 0.4879, 0.7397, 0.36], ["In", 0.7483, 0.5047, 0.3578], ["P", 0.125, 0.125, 0.3117], ["As", 0.375, 0.375, 0.3117], ["P", 0.125, 0.625, 0.3117], ["As", 0.375, 0.875, 0.3117], ["P", 0.625, 0.125, 0.3117], ["As", 0.875, 0.375, 0.3117], ["P", 0.625, 0.625, 0.3117], ["As", 0.875, 0.875, 0.3117], ["In", 0.004, 0.0, 0.2672], ["In", 0.246, 0.25, 0.2672], ["In", 0.004, 0.5, 0.2672], ["In", 0.246, 0.75, 0.2672], ["In", 0.504, 0.0, 0.2672], ["In", 0.746, 0.25, 0.2672], ["In", 0.504, 0.5, 0.2672], ["In", 0.746, 0.75, 0.2672], ["P", 0.125, 0.375, 0.2226], ["As", 0.375, 0.125, 0.2226], ["P", 0.125, 0.875, 0.2226], ["As", 0.375, 0.625, 0.2226], ["P", 0.625, 0.375, 0.2226], ["As", 0.875, 0.125, 0.2226], ["P", 0.625, 0.875, 0.2226], ["As", 0.875, 0.625, 0.2226], ["In", 0.004, 0.25, 0.1781], ["In", 0.246, 0.0, 0.1781], ["In", 0.004, 0.75, 0.1781], ["In", 0.246, 0.5, 0.1781], ["In", 0.504, 0.25, 0.1781], ["In", 0.746, 0.0, 0.1781], ["In", 0.504, 0.75, 0.1781], ["In", 0.746, 0.5, 0.1781], ["P", 0.125, 0.125, 0.1336], ["As", 0.375, 0.375, 0.1336], ["P", 0.125, 0.625, 0.1336], ["As", 0.375, 0.875, 0.1336], ["P", 0.625, 0.125, 0.1336], ["As", 0.875, 0.375, 0.1336], ["P", 0.625, 0.625, 0.1336], ["As", 0.875, 0.875, 0.1336], ["In", 0.0051, 0.0023, 0.0876], ["In", 0.2457, 0.2464, 0.0898], ["In", 0.0053, 0.5008, 0.0891], ["In", 0.2437, 0.7577, 0.088], ["In", 0.5038, 0.9957, 0.088], ["In", 0.7501, 0.2465, 0.0931], ["In", 0.5016, 0.5089, 0.0889], ["In", 0.7407, 0.7506, 0.0884], ["P", 0.13, 0.3754, 0.0451], ["As", 0.3598, 0.1099, 0.0429], ["P", 0.1257, 0.8798, 0.0401], ["As", 0.3857, 0.6477, 0.0444], ["P", 0.6393, 0.3799, 0.052], ["As", 0.874, 0.135, 0.0462], ["P", 0.6164, 0.869, 0.0413], ["As", 0.8805, 0.6332, 0.044], ["In", 0.0021, 0.259, 0.0009], ["In", 0.2123, 0.022, 0.9903], ["In", 0.9766, 0.7794, 0.997], ["In", 0.2706, 0.4973, 0.0086], ["In", 0.49, 0.2662, 0.0206], ["In", 0.7511, 0.9951, 0.0052], ["In", 0.4916, 0.7627, 0.9865], ["In", 0.7767, 0.4773, 0.0066], ["O", 0.5358, 0.9907, 0.7378], ["Si", 0.0741, 0.7406, 0.6844], ["Si", 0.5559, 0.9366, 0.8985], ["O", 0.771, 0.2477, 0.794], ["Si", 0.9235, 0.3308, 0.563], ["O", 0.8631, 0.1402, 0.7285], ["N", 0.3883, 0.1351, 0.6204], ["O", 0.2035, 0.7529, 0.8925], ["O", 0.8638, 0.9461, 0.8444], ["O", 0.2054, 0.7522, 0.5131], ["O", 0.9215, 0.5659, 0.8169], ["Si", 0.907, 0.0074, 0.7986], ["N", 0.3066, 0.7666, 0.9546], ["O", 0.5989, 0.7455, 0.764], ["Si", 0.7389, 0.0228, 0.8406], ["O", 0.3798, 0.5303, 0.5], ["Si", 0.5629, 0.1084, 0.7076], ["Si", 0.1871, 0.6817, 0.9414], ["O", 0.3273, 0.3531, 0.9234], ["O", 0.9098, 0.9801, 0.466], ["O", 0.1127, 0.8499, 0.5757], ["Si", 0.7569, 0.1581, 0.7604], ["N", 0.0865, 0.0169, 0.5194], ["Si", 0.9527, 0.4214, 0.6446], ["Si", 0.9654, 0.9495, 0.5071], ["Si", 0.2321, 0.3158, 0.5382], ["O", 0.0512, 0.0997, 0.9737], ["N", 0.4311, 0.1303, 0.5476], ["Si", 0.8014, 0.6065, 0.7975], ["O", 0.7353, 0.1706, 0.5354], ["Si", 0.2832, 0.3893, 0.7673], ["N", 0.9842, 0.7626, 0.8665], ["Si", 0.6468, 0.917, 0.7076], ["Si", 0.412, 0.0066, 0.763], ["O", 0.8687, 0.092, 0.9322], ["Si", 0.3537, 0.484, 0.5466], ["O", 0.7964, 0.1332, 0.8606], ["N", 0.1941, 0.2227, 0.5756], ["N", 0.0695, 0.4184, 0.6723], ["N", 0.855, 0.7464, 0.587], ["Si", 0.3202, 0.9581, 0.8447], ["Si", 0.3415, 0.7826, 0.9065], ["Si", 0.3751, 0.0574, 0.9064], ["Si", 0.9307, 0.465, 0.8488], ["Si", 0.3399, 0.1873, 0.8189], ["Si", 0.2773, 0.8114, 0.7327], ["O", 0.5677, 0.8394, 0.6805], ["N", 0.2616, 0.2985, 0.8119], ["O", 0.2392, 0.4918, 0.7973], ["O", 0.4121, 0.6839, 0.8865], ["Si", 0.5063, 0.6677, 0.7423], ["N", 0.0581, 0.6357, 0.564], ["Si", 0.5406, 0.6007, 0.591], ["O", 0.4812, 0.5197, 0.8427], ["O", 0.5591, 0.6323, 0.6997], ["Si", 0.1983, 0.9722, 0.7005], ["Si", 0.6023, 0.7153, 0.6649], ["Si", 0.4907, 0.2706, 0.5413], ["N", 0.6425, 0.6069, 0.4773], ["N", 0.7571, 0.8677, 0.7284], ["O", 0.489, 0.5569, 0.7686], ["O", 0.6562, 0.1387, 0.4613], ["Si", 0.0945, 0.758, 0.5396], ["N", 0.9496, 0.1888, 0.5532], ["N", 0.928, 0.5291, 0.8973], ["N", 0.1901, 0.4069, 0.731], ["Si", 0.8774, 0.4244, 0.9302], ["O", 0.6464, 0.645, 0.9658], ["O", 0.406, 0.3465, 0.7525], ["Si", 0.5914, 0.1606, 0.944], ["Si", 0.7384, 0.7567, 0.7562], ["N", 0.0453, 0.709, 0.9424], ["Si", 0.8539, 0.5041, 0.7261], ["O", 0.8256, 0.3865, 0.8397], ["Si", 0.6394, 0.5338, 0.9329], ["O", 0.7886, 0.9163, 0.6341], ["O", 0.4412, 0.1458, 0.6945], ["N", 0.5774, 0.3154, 0.5054], ["N", 0.8998, 0.5218, 0.6098], ["N", 0.6948, 0.5237, 0.8102], ["N", 0.988, 0.3127, 0.61], ["O", 0.6517, 0.5224, 0.6049], ["Si", 0.9626, 0.0093, 0.9508], ["Si", 0.0573, 0.1938, 0.5899], ["Si", 0.162, 0.1072, 0.49], ["N", 0.7959, 0.6259, 0.7458], ["Si", 0.0002, 0.1203, 0.7368], ["O", 0.1774, 0.8056, 0.7668], ["Si", 0.7064, 0.0245, 0.6318], ["Si", 0.506, 0.1179, 0.5945], ["Si", 0.1473, 0.0489, 0.896], ["O", 0.7945, 0.3028, 0.4738], ["Si", 0.1519, 0.3135, 0.6932], ["O", 0.1165, 0.1136, 0.4445], ["N", 0.7443, 0.4513, 0.9448], ["N", 0.7692, 0.0389, 0.7903], ["N", 0.4239, 0.5388, 0.5821], ["O", 0.8189, 0.7261, 0.9223], ["O", 0.6317, 0.1167, 0.9865], ["Si", 0.221, 0.4356, 0.9181], ["N", 0.9754, 0.7315, 0.6459], ["N", 0.0523, 0.3803, 0.8459], ["N", 0.5926, 0.837, 0.9325], ["N", 0.396, 0.9083, 0.887], ["O", 0.0885, 0.164, 0.8802], ["N", 0.2545, 0.0673, 0.9305], ["N", 0.9773, 0.886, 0.7919], ["Si", 0.3038, 0.1325, 0.5807], ["N", 0.7937, 0.7476, 0.8069], ["N", 0.1901, 0.2464, 0.497], ["N", 0.8897, 0.9185, 0.9778], ["O", 0.9908, 0.1083, 0.7865], ["Si", 0.9601, 0.6512, 0.6008], ["O", 0.9857, 0.5209, 0.7378], ["O", 0.3833, 0.7297, 0.7382], ["N", 0.2592, 0.272, 0.6689], ["Si", 0.8441, 0.095, 0.5598], ["O", 0.9973, 0.7797, 0.7218], ["O", 0.7742, 0.5619, 0.5426], ["Si", 0.8167, 0.1863, 0.9033], ["O", 0.1166, 0.3482, 0.9223], ["N", 0.5082, 0.0614, 0.9214], ["O", 0.5875, 0.0155, 0.6059], ["N", 0.5706, 0.2428, 0.5852], ["N", 0.2177, 0.5462, 0.9486], ["O", 0.0693, 0.2188, 0.7164], ["N", 0.5074, 0.4881, 0.9238], ["O", 0.8553, 0.4502, 0.6805], ["O", 0.5892, 0.675, 0.5539], ["N", 0.6206, 0.197, 0.7401], ["Si", 0.5018, 0.582, 0.8837], ["O", 0.7535, 0.768, 0.514], ["O", 0.24, 0.0542, 0.6671], ["N", 0.1928, 0.8297, 0.6898], ["N", 0.632, 0.9608, 0.8597], ["Si", 0.681, 0.7279, 0.9247], ["Si", 0.7403, 0.3806, 0.7991], ["Si", 0.7089, 0.2397, 0.5815], ["Si", 0.5595, 0.4956, 0.8039], ["Si", 0.1377, 0.9782, 0.566], ["O", 0.2342, 0.477, 0.8726], ["Si", 0.8534, 0.8161, 0.5435], ["O", 0.386, 0.9327, 0.804], ["O", 0.2868, 0.0486, 0.4862], ["N", 0.2778, 0.0011, 0.563], ["N", 0.0742, 0.996, 0.7265], ["Si", 0.8359, 0.7868, 0.6356], ["N", 0.9079, 0.2974, 0.906], ["N", 0.6581, 0.0414, 0.6799], ["Si", 0.0419, 0.2911, 0.8871], ["N", 0.9808, 0.4205, 0.5293], ["N", 0.3728, 0.3403, 0.5422], ["O", 0.077, 0.059, 0.6003], ["O", 0.6929, 0.2131, 0.9191], ["N", 0.1811, 0.9465, 0.8582], ["O", 0.4691, 0.9475, 0.5021], ["Si", 0.7717, 0.497, 0.5852], ["N", 0.8604, 0.9638, 0.5442], ["Si", 0.0966, 0.5028, 0.7119], ["N", 0.4119, 0.4065, 0.9962], ["Si", 0.6844, 0.6481, 0.5224], ["Si", 0.5149, 0.2679, 0.767], ["N", 0.0538, 0.9537, 0.9155], ["O", 0.1368, 0.6234, 0.6953], ["O", 0.532, 0.6932, 0.6261], ["N", 0.7839, 0.3559, 0.5751], ["O", 0.5095, 0.2665, 0.9508], ["Si", 0.9031, 0.8137, 0.8273], ["N", 0.3127, 0.9539, 0.7329], ["N", 0.7742, 0.1263, 0.6047], ["N", 0.5851, 0.3554, 0.7973], ["Si", 0.0583, 0.8655, 0.7518], ["Si", 0.4379, 0.3848, 0.9485], ["N", 0.976, 0.8078, 0.5163], ["Si", 0.0941, 0.847, 0.8833], ["N", 0.3418, 0.0996, 0.8574], ["O", 0.8021, 0.4112, 0.7555], ["Si", 0.3687, 0.0145, 0.5222], ["Si", 0.1892, 0.4152, 0.8332], ["N", 0.4245, 0.1456, 0.7815], ["N", 0.6358, 0.6267, 0.8927], ["O", 0.7375, 0.7141, 0.6569], ["Si", 0.9418, 0.6747, 0.9072], ["N", 0.2078, 0.455, 0.5472], ["Si", 0.3293, 0.1593, 0.6653], ["Si", 0.0861, 0.5172, 0.5353], ["O", 0.93, 0.4055, 0.9757], ["O", 0.0993, 0.5594, 0.4879], ["Si", 0.6901, 0.2371, 0.4933]]}, "definitions": "The barrier for holes is the channel's valence edge less the insulator's, and that for electrons is the insulator's conduction edge less the channel's. By our own rule, the glass's valence edge passes over one filled level for every 20 anions, which in oxides usually puts it 0.2 to 0.7 eV under the highest, and with nitrogen can put it further. Its conduction edge passes over up to as many empty levels that are spread over fewer than ten atoms.", "run_times": ["r²SCAN and HSE06 on the channel's crystal in our DFT code (8 atoms): 118 s on 16 vCPUs (AMD EPYC).", "melt, quench and vibrations of the glass with PET-MAD, 6 runs (125 atoms): 1,807 to 3,124 s each on 4 vCPUs (AMD EPYC).", "r²SCAN relaxation of the glass in our DFT code, 5 runs (125 atoms): 89 to 434 s each on 16 vCPUs (AMD EPYC).", "levels of the glass in our DFT code, once with HSE06 and twice with dielectric-dependent PBE0, 5 runs (125 atoms): 281 to 481 s each on 16 vCPUs (AMD EPYC, Intel Xeon).", "r²SCAN relaxation of the glass in our DFT code, with no result: 279 s on 16 vCPUs (AMD EPYC).", "melt and quench of the insulator on the channel with PET-MAD, 10 runs (277 atoms): 566 to 2,884 s each on 16 vCPUs (AMD EPYC, Intel Xeon).", "r²SCAN relaxation of the stack in our DFT code, 10 runs (277 atoms): 284 to 769 s each on 16 vCPUs (AMD EPYC, Intel Xeon)."]}